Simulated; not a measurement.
{"formula": "MgTiIrAl", "space_group": "F-43m", "property": "refractive index and optical absorption", "method": {"name": "r²SCAN by independent particles, moved to HSE06's gap, without excitons, local fields, phonons or spin–orbit coupling", "program": "dft", "known_error": "In our tests on 54 crystals with direct gaps over 1.2 eV, it missed the refractive index measured below the gap by 3% on average, while Abbe numbers were about a quarter too high, and absorption near the edge was often only half the measured."}, "notes": ["If p, d or f levels of Ir form a band edge, spin–orbit coupling mixes them, which can brighten a weak or forbidden transition, though not one that parity forbids.", "The onsets share the error of HSE06's gap. In our tests on nine compounds of Pd, Pt or Ir without moments, none an oxide, fluoride or chloride, HSE06 missed the measured gap by 0.3 eV on average, either way.", "The remaining notes are on the crystal's structure and ground state.", "In an intermetallic compound, boride, carbide or silicide of a transition metal, the gap in r²SCAN can be too wide as well as too narrow."], "caution": "Some of these results are doubtful; see the notes after them.", "values": {"refractive_index_at_long_wavelengths": 4.2, "electronic_permittivity": 17.6, "refractive_index_at_589_nm": 6.45, "abbe_number": null, "onset_of_direct_absorption_at_1_per_μm_eV": 1.91, "onset_above_band_gap_eV": 0.29, "onset_of_direct_absorption_at_10_per_μm_eV": 2.0, "direct_absorption_at_589_nm_per_μm": 22, "efficiency_of_an_ideal_solar_cell_0.5_μm_thick_by_direct_absorption_percent": 21.0}, "structure": {"cell": {"a": 6.215}, "sites": [["Mg", "4a", 0, 0, 0], ["Ti", "4c", 0.25, 0.25, 0.25], ["Ir", "4b", 0.5, 0.5, 0.5], ["Al", "4d", 0.75, 0.75, 0.75]], "relaxed_in": "r²SCAN", "starting_structure": "a calculated one from the Open Quantum Materials Database"}, "ground_state": {"method": "r²SCAN", "program": "dft", "energy_above_hull_meV_per_atom": 7, "magnetic_order": "none"}, "notes_on_the_results": {"notes": ["Every transition is moved up by 0.35 eV, which makes the least direct gap 1.82 eV, as in HSE06. The band gap in HSE06 is 1.62 eV, and without phonons nothing is absorbed between the two.", "The transition across r²SCAN's least direct gap, at L, is weak: its Kane energy 2|p|²/m is 0.14 eV, as a mean over polarisations. That is summed over the 2 transitions within about 0.03 eV of the lowest. The first transition at that point whose mean Kane energy is 1 eV or more lies 0.32 eV higher.", "Up to 9 eV, the mean ε₂, smoothed by 0.1 eV, has peaks of 40 at 2.5 eV, 21 at 4.6 eV and 14 at 6.0 eV.", "Light of 589 nm lies above the direct gap, so the index there is the real part of a complex one, which we haven't tested and which can change fast with the wavelength. The index doesn't rise from 656 nm to 486, where it is 5.70 and 5.14, so it has no Abbe number.", "Sunlight (AM1.5G) offers 24.8 mA/cm² above the band gap of 1.62 eV, of which a film 500 nm thick on a mirror, with no reflection at its front, absorbs 17.4 by direct transitions. With only the radiative loss of a perfect absorber with that gap, a film's efficiency would be 21.0%.", "Spin–orbit coupling, which is left out, narrows the least direct gap by 0.07 eV, and may move the onsets by as much."]}, "run_times": {"this_property": ["HSE06 single point with band energies (4 atoms, 6×6×6 k-mesh, bands at 2 k-points): 11 s on 16 vCPUs (AMD EPYC).", "r²SCAN single point with independent-particle optics, 2 runs (4 atoms, 7×7×7 k-mesh): 6 s (1 k-point for the optics, 17 empty bands) and 11 s (24 empty bands, k·p interpolation between the k-points) on 4 vCPUs (AMD EPYC).", "Together these used 4.1 vCPU-minutes."]}}